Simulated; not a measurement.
{"formula": "AgPuF5", "space_group": "C2/c", "property": "refractive index and optical absorption", "method": {"name": "r²SCAN by independent particles, moved to HSE06's gap, without excitons, local fields, phonons or spin–orbit coupling", "program": "dft", "known_error": "We have no test on magnets, and in our tests on 54 other crystals with direct gaps over 1.2 eV, it missed the refractive index measured below the gap by 3% on average."}, "notes": ["Spin–orbit coupling, which is left out, splits a partly filled f shell, and may change the gap and this spectrum markedly.", "The onsets share the error of HSE06's gap. We have no test on such magnets, and in our tests on four magnetic dioxides of actinides HSE06 missed the measured gap by 0.3 eV on average.", "Coordinates of k are in the reciprocal axes of the conventional cell.", "The remaining notes are on the crystal's structure and ground state.", "A partly filled 5f shell has several states in r²SCAN, and a calculation can end in one that is up to 0.1 eV per atom above the lowest, with another gap and another ranking of the magnetic orders.", "r²SCAN puts the filled 5f levels of plutonium too high and the empty ones too low, so the real gap may be much wider than r²SCAN's, as it was by 1.5 to 2 eV in our tests of three dioxides.", "r²SCAN can choose the wrong magnetic order, or give one to a crystal that really has none."], "caution": "Some of these results are doubtful; see the notes after them.", "structure": {"cell": {"a": 6.521, "b": 7.267, "c": 8.491, "beta": 93.33}, "sites": [["Ag", "4e", 0, 0.4927, 0.25], ["Pu", "4a", 0, 0, 0], ["F", "4e", 0, 0.8851, 0.25], ["F", "8f", -0.1461, 0.212, 0.3637], ["F", "8f", 0.1917, 0.5889, 1.0415]], "relaxed_in": "r²SCAN", "starting_structure": "a calculated one from the Alexandria database"}, "values": {"refractive_index_at_long_wavelengths": 1.73, "electronic_permittivity": 3.0, "refractive_index_at_589_nm": 1.78, "refractive_index_at_589_nm_by_polarisation": {"along b": 1.72, "at 32° from c": 1.76, "at 29° from a": 1.87}, "birefringence_at_long_wavelengths": 0.099, "birefringence_at_589_nm": 0.147, "abbe_number": 13, "onset_of_direct_absorption_at_1_per_μm_eV": 2.94, "onset_above_band_gap_eV": 0.06, "onset_of_direct_absorption_at_10_per_μm_eV": 3.18, "direct_absorption_at_589_nm_per_μm": 0, "efficiency_of_an_ideal_solar_cell_0.5_μm_thick_by_direct_absorption_percent": 5.3}, "ground_state": {"method": "r²SCAN", "program": "dft", "energy_above_hull_meV_per_atom": 97, "magnetic_order": "ferromagnetic", "kind_of_order_is_decided_in_this_method": false}, "notes_on_the_results": {"notes": ["Every transition is moved up by 1.68 eV, which makes the least direct gap 2.91 eV, as in HSE06. The band gap in HSE06 is 2.88 eV, and without phonons nothing is absorbed between the two.", "The transition across r²SCAN's least direct gap, at the zone-boundary point k = (0, 1, 0), is forbidden or nearly so: its Kane energy 2|p|²/m is under 0.01 eV. No transition at that point up to 3.0 eV higher has a mean Kane energy of 1 eV.", "Some polarisation reaches 1 per μm at 2.92 eV, and at 3.01 eV all of them do, a spread of 0.09 eV. The first polarisation lies at 23° from a and the last at 30° from c, 86° apart.", "Up to 10 eV, the mean ε₂, smoothed by 0.1 eV, has peaks of 1.1 at 3.2 eV, 0.79 at 4.1 eV, 0.51 at 5.6 eV and 2.7 at 8.7 eV.", "Sunlight (AM1.5G) offers 2.6 mA/cm² above the band gap of 2.88 eV, of which a film 500 nm thick on a mirror, with no reflection at its front, absorbs 2.2. With only the radiative loss of a perfect absorber with that gap, a film's efficiency would be 5.3%. That is as uncertain as the absorption near the edge.", "The shift exceeds the gap that it corrects, so the strength of the absorption near the edge is uncertain. Where that absorption is strong, the index is uncertain too, even at long wavelengths. In a magnet one shift for all transitions is crude, and those within an ion's own shell, which colour many such crystals, are missing. With Pu, spin–orbit coupling could lower the edge by anything from almost nothing to about 1.2 eV, and no value from this spectrum is corrected for that. If p, d or f levels of Pu form a band edge, spin–orbit coupling mixes them, which can brighten a weak or forbidden transition, though not one that parity forbids, and can shrink the spread between polarisations. r²SCAN misplaces the f levels of Pu, so the transitions from or to them are unreliable.", "The remaining notes are on the crystal's structure and ground state.", "The crystal's relaxation moved far from the starting structure.", "The ground state's moments on plutonium are the spins alone, without the orbital moments that spin–orbit coupling brings. The real moments on plutonium, and their order, may be quite different, or they may vanish.", "The magnetic order is undecided, since the lowest states are too close to rank with confidence.", "The gap depends on the order: in r²SCAN and on the same k-points, another state, with opposed spins and no net moment, has a gap that is 0.08 eV wider."]}, "run_times": {"this_property": ["HSE06 single point with band energies, 2 runs (14 atoms, 45 k-points, bands at 9 k-points, spin-polarised): 4.2 to 7.7 min each on 16 vCPUs.", "PBEsol+U single point, 2 runs (14 atoms, 16 k-points, spin-polarised): 14 to 21 s each on 4 vCPUs (Intel Xeon).", "PBEsol+U search for the lowest filling of the orbitals (14 atoms, 16 k-points, spin-polarised, light settings): 53 s on 4 vCPUs (Intel Xeon).", "r²SCAN single point with independent-particle optics, 2 runs (14 atoms, 240 k-points, spin-polarised): 36 s (1 k-point for the optics, 43 empty bands) and 4.6 min (68 empty bands, k·p interpolation between the k-points) on 16 vCPUs.", "Together these used 4.7 vCPU-hours."]}}